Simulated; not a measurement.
{"formula": "ScAu2Al2", "space_group": "P4/nmm", "property": "relaxed structure and formation energy", "method": {"name": "r²SCAN", "program": "our DFT code", "known_error": "On alloys and other crystals with few anions or none in our tests, it missed measured formation enthalpies by 0.05 eV per atom and volumes by 1.5% on average. Its competing phases and elements may have used any of our builds. Put on one zero, their energies agreed within 0.13 meV per atom in nine of ten, but about one magnetic run in fifty ended in another state."}, "notes": ["A learned potential took the relaxation's first steps, and DFT finished it. No distortion of lower symmetry was looked for, except any that an order of spins or orbitals brings, so the crystal may be unstable against one.", "The values with spin–orbit coupling rest on a further run, with no atom moved. All the others leave it out. In our tests on six compounds, our DFT code and VASP differed by 0.01 eV per atom on average in the coupling's effect on the formation energy.", "The hull is built from a list of measured and predicted phases of these elements, in the same method. Most of those were relaxed by a learned potential and then loosely by DFT, which in a few left the potential's cell as it was.", "In our tests the cohesive energies of 22 transition metals missed by 0.4 eV per atom on average, and a compound carries its elements' errors in proportion.", "The states at the Fermi level are averaged over about 0.1 eV.", "A label such as Au1 counts that element's sites, in the structure's order.", "The formation energy is relative to hcp Sc (ferromagnetic in r²SCAN, unlike the real metal; the moments lower that metal by about 40 meV per Sc atom), fcc Au and fcc Al.", "Our list of phases has no other structure of this formula, so none was compared."], "structure": {"origin_choice": 2, "cell": {"a": 4.179, "c": 10.615}, "sites": [["Sc", "2c", 0.25, 0.25, 0.2498], ["Au", "2a", 0.75, 0.25, 0], ["Au", "2c", 0.25, 0.25, 0.6372], ["Al", "2b", 0.75, 0.25, 0.5], ["Al", "2c", 0.25, 0.25, 0.864]], "relaxed_in": "r²SCAN", "before_relaxation": {"source": "a calculated one from the Alexandria database", "space_group": "P4/nmm", "origin_choice": 2, "cell": {"a": 4.223, "c": 10.634}, "sites": [["Sc", "2c", 0.25, 0.25, 0.2487], ["Au", "2a", 0.75, 0.25, 0], ["Au", "2c", 0.25, 0.25, 0.6368], ["Al", "2b", 0.75, 0.25, 0.5], ["Al", "2c", 0.25, 0.25, 0.8644]]}}, "values": {"formation_energy_eV_per_atom": -0.616, "energy_above_hull_meV_per_atom": 82, "cohesive_energy_eV_per_atom": 4.23, "band_gap_eV": 0.0, "states_at_fermi_level_per_eV_per_atom": 0.46, "unenhanced_sommerfeld_coefficient_mJ_per_K2_per_mol_of_atoms": 1.1, "density_g_per_cm3": 8.83, "volume_Å3_per_atom": 18.53, "magnetic_order": "none", "formation_energy_with_spin_orbit_eV_per_atom": -0.65, "band_gap_with_spin_orbit_eV": 0.0, "states_at_fermi_level_with_spin_orbit_per_eV_per_atom": 0.46, "dimensions_of_bonding": 3, "is_polar": false, "nearest_neighbours_Å": {"Au–Al": 2.41, "Sc–Au": 3.19}, "neighbours": {"Sc": "8 Au (4 at 3.19 and 4 at 3.38 Å) and 8 Al (4 at 3.19 and 4 at 3.38 Å)", "Au1": "4 Al at 2.54 Å, 4 Au at 2.95 Å and 4 Sc at 3.38 Å [distorted cuboctahedron]", "Au2": "5 Al (1 at 2.41 and 4 at 2.55 Å) and 4 Sc at 3.19 Å", "Al1": "4 Au at 2.55 Å, 4 Al at 2.95 Å and 4 Sc at 3.38 Å [distorted cuboctahedron]", "Al2": "5 Au (1 at 2.41 and 4 at 2.54 Å) and 4 Sc at 3.19 Å"}, "lowest_mixture_of_other_formulas": [{"formula": "AuAl2", "space_group": "Fm-3m", "share_of_atoms": 0.4, "formation_energy_eV_per_atom": -0.483, "structure_is_from": "the Materials Project"}, {"formula": "ScAuAl", "space_group": "P-62c", "share_of_atoms": 0.4, "formation_energy_eV_per_atom": -0.824, "structure_is_from": "the Materials Project"}, {"formula": "ScAu2", "space_group": "I4/mmm", "share_of_atoms": 0.2, "formation_energy_eV_per_atom": -0.874, "structure_is_from": "the Materials Project"}], "energy_above_that_mixture_meV_per_atom": 82}, "notes_on_the_results": {"notes": ["No lower state came from starting with parallel or opposed spins."]}, "run_times": {"relaxation_and_ground_state": ["The learned potential PET-MAD, first guess at the structure, which DFT may not use (10 atoms): 11 s on 4 vCPUs (AMD EPYC).", "Our DFT code, r²SCAN single point, 8 runs (10 atoms): from 8 s (196 k-points, light settings) to 33 s (196 k-points, spin-polarised, light settings) on 4 vCPUs (Intel Xeon), summing to 2.3 min.", "Our DFT code, r²SCAN single point, 4 runs (20 atoms, spin-polarised, light settings): from 5 s (98 k-points) to 18 s (108 k-points) on 16 vCPUs, summing to 42 s.", "Our DFT code, r²SCAN relaxation (10 atoms, 196 k-points, 5 steps): 23 s on 4 vCPUs (Intel Xeon).", "Our DFT code, r²SCAN single point with band energies (10 atoms, 256 k-points, bands at 126 k-points): 5 s on 16 vCPUs (Intel Xeon).", "Our DFT code, r²SCAN single point with density of states (10 atoms, 147 k-points, 1,176-point k-mesh for the density of states): 21 s on 4 vCPUs (Intel Xeon).", "Our DFT code, r²SCAN+SOC single point with density of states (10 atoms, 147 k-points, 1,176-point k-mesh for the density of states): 35 s on 16 vCPUs (Intel Xeon).", "Together these used 35 vCPU-minutes."]}}